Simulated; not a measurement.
{"formula": "GaBr2", "space_group": "Pnna", "property": "band gap", "method": {"name": "HSE06, without phonons or spin–orbit coupling, but for the values that name the coupling", "program": "dft", "known_error": "In our tests on 31 oxides and halides of Zn, Cd, Ga, In, Ge, Sn or Sb, HSE06's gap was nearly always narrower than the measured one, by 0.55 eV on average."}, "notes": ["HSE06's band edges were sought on its k-mesh, at points where the ground state's bands lie at or near their edges, and where its own levels pointed to a narrower gap. So a place that symmetry doesn't fix is usually taken from those bands, and is only rough.", "Coordinates of k are in the reciprocal axes of the conventional cell."], "caution": "The crystal's structure or ground state is in some doubt; see the notes after the results.", "structure": {"cell": {"a": 7.51, "b": 9.819, "c": 9.962}, "sites": [["Ga", "4c", 0.25, 0, 0.1808], ["Ga", "4d", 0.6422, 0.25, 0.25], ["Br", "8e", 0.0013, 0.0458, 0.3153], ["Br", "8e", 0.1635, 0.6859, 0.4512]], "relaxed_in": "r²SCAN+rVV10", "starting_structure": "a calculated one from the Materials Project"}, "values": {"band_gap_eV": 3.71, "gap_type": "indirect, but nearly direct", "valence_top_at": "near k = (0, 0.33, 0)", "conduction_bottom_at": "Γ", "least_direct_gap_eV": 3.72, "least_direct_gap_at": "Γ", "band_gap_with_spin_orbit_eV": 3.7}, "ground_state": {"method": "r²SCAN+rVV10", "program": "dft", "energy_above_hull_meV_per_atom": 21, "band_gap_eV": 3.12, "magnetic_order": "none"}, "notes_on_the_results": {"notes": ["At their nearest, the two edges' k-points lie 0.21 Å⁻¹ apart.", "The gap with spin–orbit coupling is HSE06's, less the 0.01 eV that the coupling takes from the gap in r²SCAN on this structure.", "The remaining notes are on the crystal's structure and ground state.", "The crystal lies 21 meV per atom above another structure of this formula, one from Alexandria in space group C2/m."]}, "run_times": {"this_property": ["HSE06 single point with band energies (24 atoms, 8 k-points, bands at 6 k-points): 26 s on 32 vCPUs (AMD EPYC).", "r²SCAN single point (24 atoms, 3×3×3 k-mesh): 19 s on 4 vCPUs (AMD EPYC).", "r²SCAN single point (24 atoms, 54 k-points): 11 s on 16 vCPUs (AMD EPYC).", "r²SCAN single point with band energies, 2 runs (24 atoms, 3×3×3 k-mesh): 13 s (bands at 11 k-points) and 15 s (bands at 48 k-points) on 16 vCPUs (AMD EPYC).", "r²SCAN+SOC single point with band energies (24 atoms, 3×3×3 k-mesh, with a search for the band edges over many further k-points): 33 s on 16 vCPUs (AMD EPYC).", "Together these used 34 vCPU-minutes.", "Of these, the runs added for a study of the band edges with spin–orbit coupling (methods run: r²SCAN, r²SCAN+SOC) used 20 vCPU-minutes.", "A calculation may also rest on runs that weren't added for it."]}}